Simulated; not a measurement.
{"formula": "La2MgZnS5", "space_group": "Cmc2_1", "property": "effective masses", "method": {"name": "r²SCAN without spin–orbit coupling or phonons, as the bare bands' conductivity masses, averaged over each edge's carriers at 300 K", "program": "The DFT code and BoltzTraP2 26.3.1", "known_error": "In our tests against HSE06 with spin–orbit coupling, r²SCAN's mean masses were 8% off for the electrons of 12 semiconductors and 13% off for the holes of nine, which were mostly too light."}, "notes": ["A carrier's mass is the harmonic mean over directions.", "The distance to the next band is the least at one k-point, among the states within 0.1 eV of the edge.", "Coordinates of k are in the reciprocal axes of the conventional cell.", "The remaining notes are on the crystal's structure and ground state.", "The gap in r²SCAN is typically 20 to 30% too narrow, by our tests."], "values": {"electron_mass_mₑ": 0.73, "electron_masses_by_direction_mₑ": {"along a": 0.52, "along c": 0.65, "along b": 1.5}, "electron_density_of_states_mass_mₑ": 0.79, "effective_density_of_conduction_states_at_300_K_per_cm3": 1.8e+19, "conduction_bottom_at": "zone-boundary point k = (0, 1, 0)", "distance_to_the_next_conduction_band_eV": 0.55, "hole_mass_mₑ": 0.97, "hole_masses_by_direction_mₑ": {"along b": 0.62, "along c": 1.2, "along a": 1.5}, "hole_density_of_states_mass_mₑ": 1.0, "effective_density_of_valence_states_at_300_K_per_cm3": 2.5e+19, "valence_top_at": "Γ", "distance_to_the_next_valence_band_eV": 0.02}, "structure": {"cell": {"a": 3.962, "b": 16.786, "c": 11.634}, "sites": [["La", "4a", 0, 0.1153, 0], ["La", "4a", 0, 0.1325, 0.3841], ["Mg", "4a", 0, 0.2045, 0.6759], ["Zn", "4a", 0, 0.4448, 0.2333], ["S", "4a", 0, 0.0493, 0.6332], ["S", "4a", 0, 0.2888, 0.0263], ["S", "4a", 0, 0.3123, 0.3279], ["S", "4a", 0, 0.3547, 0.687], ["S", "4a", 0, 0.4968, 0.9119]], "relaxed_in": "r²SCAN", "starting_structure": "a calculated one from the Alexandria database"}, "ground_state": {"method": "r²SCAN", "program": "dft", "energy_above_hull_meV_per_atom": 15, "magnetic_order": "none"}, "run_times": {"this_property": ["r²SCAN single point with band energies, 6 runs (18 atoms, 24 k-points): from 13 s (bands at 34 k-points) to 68 s (bands at 248 k-points) on 16 vCPUs (AMD EPYC), summing to 4.2 min.", "BoltzTraP2, band interpolation and Boltzmann transport (18 atoms, 6 bands, 491 irreducible k-points): 13 s on 4 vCPUs (Intel Xeon).", "Together these used 68 vCPU-minutes."]}}